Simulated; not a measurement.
{"formula": "CaGaP", "space_group": "Pnma", "property": "lattice thermal conductivity", "of": {"temperature_K": 300}, "method": {"name": "harmonic phonons by finite displacements in r²SCAN", "program": "Our DFT code for the forces and phonopy 4.13 for the interpolation, with our own scripts for the force constants and sums", "known_error": "In our tests of r²SCAN, 11 of 136 crystals with a measured structure had an imaginary mode, and in 7 crystals whose lowest mode was at 20i to 73i cm⁻¹, VASP's lay within 9 cm⁻¹ of it."}, "notes": ["The electrons are smeared by 0.15 eV, which weakens any anomaly that comes from the Fermi surface.", "In a metal an imaginary mode can depend on the functional: in our test on a compound without moments, one of about 70i cm⁻¹ in r²SCAN was a real 75 in PBEsol.", "The k-points can move a metal's low modes far: in our tests a denser mesh raised one by half in one metal, and made a large imaginary one real in another."], "structure": {"cell": {"a": 7.019, "b": 4.401, "c": 8.442}, "sites": [["Ca", "4c", 0.1274, 0.25, 0.1648], ["Ga", "4c", 0.4892, 0.25, 0.9257], ["P", "4c", 0.1574, 0.25, 0.8235]], "relaxed_in": "r²SCAN", "starting_structure": "a calculated one from the Alexandria database"}, "values": {"conductivity_W_per_m_K": null}, "ground_state": {"method": "r²SCAN", "program": "our DFT code", "energy_above_hull_meV_per_atom": 12, "magnetic_order": "none"}, "notes_on_the_results": {"notes": ["No conductivity was calculated, since the Boltzmann equation needs every phonon to be real.", "There are imaginary modes at 1 of the 8 wavevectors that were calculated. The lowest calculated mode is 35i cm⁻¹ at Γ. It has 48% of its kinetic energy on Ga, 39% on P and 13% on Ca, and moves the atoms mostly along b. P moves furthest. So the crystal, as calculated, would distort at 0 K, unless zero-point motion prevents it. Heat can make such a structure stable, which harmonic phonons can't show."]}, "run_times": {"this_property": ["Our DFT code, r²SCAN single point (12 atoms, 256 k-points): 31 s on 4 vCPUs (AMD EPYC).", "Our DFT code, r²SCAN single point, 63 runs: from 16 s (12 atoms, 256 k-points) to 54 s (24 atoms, 128 k-points) on 16 vCPUs (AMD EPYC), summing to 41 min.", "phonopy, phonon spectrum and thermal properties from given force constants (12 atoms): 2 s on 4 vCPUs (Intel Xeon).", "phonopy, phonon density of states from given force constants (12 atoms): 1 s on 4 vCPUs (Intel Xeon).", "Together these used 11 vCPU-hours."]}}